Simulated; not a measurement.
{"title": "The resistivity that dilute Cl adds to Al3Zr", "method": "Plane-wave PAW DFT in our DFT code, at 570 eV with a Fermi–Dirac smearing of 0.1 eV. In a small cell of 72 sites, r²SCAN relaxed each defect from one or more shaken starts with no symmetry, and the lowest end was searched for lower electronic and magnetic states in each functional but LAK, which is run without spin, and only where r²SCAN finds no moment. A moment that gains under 0.01 eV is dropped. That form, and up to two within 0.2 eV of it, were then relaxed with their symmetry held in a large cell of 200 sites at the crystal's own lattice, which chose between them. The resistivity is that of a lone defect in the infinite metal, to all orders in the large cell's self-consistent potential (on 3×3×3 k-points), and is averaged over its equivalent sites and orientations. One at.% is one defect for each 100 of the crystal's atoms. PBEsol, RPBE and LAK take the same structure, scaled to their own volume of the crystal. It's the cold, dilute limit, with no phonons, clusters or Kondo effect, and with no spin–orbit coupling unless that is named.", "our tests": "In our r²SCAN tests on about ten symmetric defects in six good metals, a denser mesh or a smearing of 0.04 eV changed the resistivity by at most 2%, and a cell of half the size by at most 4% (or 5% for one very weak scatterer). On 28 impurities' places, about twice as many fresh starts of the same kinds found nothing lower by more than about 0.01 eV, but other kinds of start often did. The functionals' spread is no bound on the error. Every guest between the sites also had a separate search, which began with it in a host atom's place. That found a lower form for about one in twelve, all in compounds, and their records give that form or tell of it. About half of all the guests between the sites also had a wider search in VASP, which led to a form lower than ours for about 4% of them, so some of the rest probably have one too. Where H, B, C, N, O, F, P, S, Cl or Ar stands for a host atom, it was also searched from farther off that site. That found a lower form or pair at about one site in five, as their records say. Other guests had that search only in a few roomy hosts. About 600 of the searched sites also had a wider search in VASP, which led to a still lower form or pair at about 4% of them, so some of the rest probably have one too.", "lab check": "This method passed its lab check on elemental metals. The main method differed from the measured residual resistivities of 67 solutes and vacancies, in 12 elemental metals, by 30% on average, where our limit for passing is 35%. The 6 vacancies were off by a factor of 1.6 on average (5 too high), and the 12 solutes in cobalt by a factor of 1.6 on average (11 too low). The worst was a magnetic solute, too low by a factor of 4.9 in r²SCAN, but within a quarter in three other functionals. The main method differed from 6 less certain values, among them Ru's only two, by a factor of 2.3 on average. We found no measurement for Rh, Ir or a compound.", "host": {"formula": "Al3Zr", "structure": "D023", "space group": "I4/mmm (139)", "a, b and c in r²SCAN, Å": [4.002, 4.002, 17.221]}, "defects": [{"defect": "Cl between the sites", "the added resistivity in the dilute limit, in µΩ·cm per at.%, as a mean over directions": {"r²SCAN": 45.1, "PBEsol": 45.0, "RPBE": 45.7, "LAK": 44.9}, "the methods' range, as % of their mean": 2, "that resistivity along each axis, in r²SCAN": {"a": 36.4, "c": 62.4}, "that resistivity from the small cell, in r²SCAN": {"relaxed": 45.8}, "the relaxed defect, in r²SCAN": {"nearest atoms' distances from it, Å (and those of their sites in the perfect crystal)": ["2 Al at 2.21 (1.47)", "1 Al at 2.56 (2.26)", "1 Zr at 2.58 (2.62)", "1 Zr at 2.73 (2.77)"], "largest move of a host atom, Å": 0.76, "swelling of the crystal at a fixed number of sites, Å³, from the stress": 25.7, "Bader charge, e": -1.34, "host atoms' median Bader charges, e": {"Zr": 0.81}}, "search": {"starts": 7, "of which ended in this form": 2, "next lowest ends, in r²SCAN": [{"eV higher, in the small cell": 0.4, "nearest atoms": {"Al": 2, "Zr": 2}, "shortest distance, Å": 2.23}, {"eV higher, in the small cell": 0.87, "nearest atoms": {"Al": 3, "Zr": 2}, "shortest distance, Å": 2.1}]}, "doubts": ["Some of these results are doubtful; see the notes after them."], "notes_on_the_results": {"doubts": ["A host atom has moved 0.76 Å from its site, so the name says only how the defect began, and the method is less reliable for it."]}}, {"defect": "Cl bound to a vacancy on the Zr site", "the added resistivity in the dilute limit, in µΩ·cm per at.%, as a mean over directions": {"r²SCAN": 55.2, "PBEsol": 54.1, "RPBE": 55.5, "LAK": 54.8}, "the methods' range, as % of their mean": 3, "that resistivity along each axis, in r²SCAN": {"a": 42.7, "c": 80.1}, "that resistivity from the small cell, in r²SCAN": {"relaxed": 54.3, "with the host's atoms left on their sites": 49.9}, "the relaxed defect, in r²SCAN": {"nearest atoms' distances from it, Å (and those of their sites in the perfect crystal)": ["4 Al at 2.53 (2.33)", "4 Al at 2.98 (2.98)"], "largest move of a host atom, Å": 0.21, "distance from the site's middle, Å": 1.06, "swelling of the crystal at a fixed number of sites, Å³, from the stress": 6.5, "Bader charge, e": -1.2, "host atoms' median Bader charges, e": {"Zr": 0.82}}, "search": {"starts": 2, "of which ended in this form": 2}}, {"defect": "Cl on the Al site 4c", "the added resistivity in the dilute limit, in µΩ·cm per at.%, as a mean over directions": {"r²SCAN": 33.2, "PBEsol": 32.1, "RPBE": 34.2, "LAK": 34.7}, "the methods' range, as % of their mean": 8, "that resistivity along each axis, in r²SCAN": {"a": 20.4, "c": 58.9}, "that resistivity from the small cell, in r²SCAN": {"relaxed": 34.6, "with the host's atoms left on their sites": 35.2}, "the relaxed defect, in r²SCAN": {"nearest atoms' distances from it, Å (and those of their sites in the perfect crystal)": ["2 Al at 2.65 (2.50)", "4 Zr at 2.86 (2.91)", "2 Al at 2.96 (2.63)", "2 Al at 3.25 (3.21)"], "largest move of a host atom, Å": 0.35, "distance from the site's middle, Å": 0.51, "swelling of the crystal at a fixed number of sites, Å³, from the stress": 5.8, "Bader charge, e": -0.99, "host atoms' median Bader charges, e": {"Zr": 0.82}}, "search": {"starts": 2, "of which ended in this form": 2}}, {"defect": "Cl on the Al site 4d", "the added resistivity in the dilute limit, in µΩ·cm per at.%, as a mean over directions": {"r²SCAN": 39.3, "PBEsol": 38.0, "RPBE": 39.6, "LAK": 40.4}, "the methods' range, as % of their mean": 6, "that resistivity along each axis, in r²SCAN": {"a": 24.2, "c": 69.4}, "that resistivity from the small cell, in r²SCAN": {"relaxed": 39.2, "with the host's atoms left on their sites": 38.4}, "the relaxed defect, in r²SCAN": {"nearest atoms' distances from it, Å (and those of their sites in the perfect crystal)": ["1 Al at 2.72 (2.49)", "2 Al at 2.80 (2.57)", "2 Zr at 2.81 (2.88)", "1 Zr at 2.88 (2.96)", "1 Al at 3.16 (3.07)", "2 Al at 3.22 (3.13)", "2 Al at 3.23 (3.14)"], "largest move of a host atom, Å": 0.24, "distance from the site's middle, Å": 0.47, "swelling of the crystal at a fixed number of sites, Å³, from the stress": 7.3, "Bader charge, e": -0.96, "host atoms' median Bader charges, e": {"Zr": 0.82}}, "search": {"starts": 2, "of which ended in this form": 2}}, {"defect": "Cl on the Al site 4e", "the added resistivity in the dilute limit, in µΩ·cm per at.%, as a mean over directions": {"r²SCAN": 23.2, "PBEsol": 23.6, "RPBE": 24.7, "LAK": 23.5}, "the methods' range, as % of their mean": 6, "that resistivity along each axis, in r²SCAN": {"a": 15.2, "c": 39.2}, "that resistivity from the small cell, in r²SCAN": {"relaxed": 23.9, "with the host's atoms left on their sites": 27.7}, "the relaxed defect, in r²SCAN": {"nearest atoms' distances from it, Å (and those of their sites in the perfect crystal)": ["4 Zr at 2.76 (2.84)", "4 Al at 2.97 (2.84)", "4 Al at 3.15 (3.04)"], "largest move of a host atom, Å": 0.13, "distance from the site's middle, Å": 0.13, "swelling of the crystal at a fixed number of sites, Å³, from the stress": 5.1, "Bader charge, e": -0.94, "host atoms' median Bader charges, e": {"Zr": 0.82}}, "search": {"starts": 2, "of which ended in this form": 2}}], "where it sits": {"about": "Each place's energy over the lowest one's, in eV, with any host atom that it replaces returned to the crystal. Vibrations are left out, and this doesn't say how much dissolves. The energies depend on the host's chemical potentials, and are given at the two outer bounds, where one of its own point defects costs nothing. A compound that forms a second phase first can stop an eV or more short of either. A functional is left out if those defects lack it, or if in it they would form by themselves. A place that is lowest at both bounds is lowest at any composition, and otherwise these don't settle it.", "at the bound that is rich in Al": {"between the sites": {"r²SCAN": 3.15, "PBEsol": 3.08, "RPBE": 3.04}, "bound to a vacancy on the Zr site": {"r²SCAN": 0.0, "PBEsol": 0.0, "RPBE": 0.0}, "on the Al site 4c": {"r²SCAN": 2.32, "PBEsol": 2.28, "RPBE": 2.23}, "on the Al site 4d": {"r²SCAN": 2.26, "PBEsol": 2.16, "RPBE": 2.11}, "on the Al site 4e": {"r²SCAN": 2.13, "PBEsol": 2.05, "RPBE": 2.04}}, "at the bound that is rich in Zr": {"between the sites": {"r²SCAN": 1.95, "PBEsol": 1.89, "RPBE": 1.81}, "bound to a vacancy on the Zr site": {"r²SCAN": 1.61, "PBEsol": 1.41, "RPBE": 1.22}, "on the Al site 4c": {"r²SCAN": 0.19, "PBEsol": 0.22, "RPBE": 0.18}, "on the Al site 4d": {"r²SCAN": 0.13, "PBEsol": 0.11, "RPBE": 0.07}, "on the Al site 4e": {"r²SCAN": 0.0, "PBEsol": 0.0, "RPBE": 0.0}}, "halfway between those": {"between the sites": {"r²SCAN": 1.75, "PBEsol": 1.78, "RPBE": 1.82}, "bound to a vacancy on the Zr site": {"r²SCAN": 0.0, "PBEsol": 0.0, "RPBE": 0.0}, "on the Al site 4c": {"r²SCAN": 0.45, "PBEsol": 0.55, "RPBE": 0.59}, "on the Al site 4d": {"r²SCAN": 0.39, "PBEsol": 0.43, "RPBE": 0.48}, "on the Al site 4e": {"r²SCAN": 0.26, "PBEsol": 0.32, "RPBE": 0.41}}}, "series": ["The resistivity of Cl between the sites in conductors for wiring", "The resistivity of foreign atoms between the sites of Al3Zr", "The resistivity of Cl in place of an atom in conductors for wiring", "The resistivity of foreign atoms on the Zr site of Al3Zr", "The resistivity of foreign atoms on the Al site 4c of Al3Zr", "The resistivity of foreign atoms on the Al site 4d of Al3Zr", "The resistivity of foreign atoms on the Al site 4e of Al3Zr"], "structures, in r²SCAN": {"crystal": {"primitive vectors, Å": [[0.0, -4.0022, 0.0], [-4.0022, 0.0, 0.0], [2.0011, -2.0011, -8.6106]], "atoms, Å": ["Zr -2.0011 -2.0011 -6.5657", "Zr 0 -4.0022 -2.0449", "Al -2.0011 0 0", "Al 0 -2.0011 0", "Al 0 -2.0011 -4.3053", "Al -2.0011 -4.0022 -4.3053", "Al -2.0011 -2.0011 -2.1613", "Al 0 -4.0022 -6.4493"], "supercell, in primitive vectors": [[2, -2, 1], [-2, -3, -1], [3, 2, -1]]}, "Cl between the sites": {"place in the crystal, Å": [-1.264, -2.738, -4.166], "nearest atoms, from there": ["Cl 0 0 0", "Al 1.97 1.001 -0.081", "Al -1.001 -1.97 -0.081", "Al -0.801 0.801 2.292", "Zr -0.715 0.715 -2.377", "Zr 1.257 -1.257 2.07", "Al -2.881 0.746 -0.107", "Al -0.746 2.881 -0.107", "Al 1.313 -1.313 -2.455", "Al 3.34 -1.321 -0.167", "Al 1.321 -3.34 -0.167", "Zr -2.781 -1.301 2.128", "Zr 1.301 2.781 2.128", "Al -2.743 -1.294 -2.247", "Al 1.294 2.743 -2.247", "Al 3.307 0.74 2.194", "Al -0.74 -3.307 2.194", "Zr 3.316 0.739 -2.44", "Zr -0.739 -3.316 -2.44", "Zr -2.744 2.744 2.112", "Al 1.267 0.745 4.184", "Al -0.745 -1.267 4.184", "Al -2.724 2.724 -2.265", "Al -3.007 -3.45 -0.147", "Al 3.45 3.007 -0.147", "Al 1.271 0.744 -4.449", "Al -0.744 -1.271 -4.449"]}, "Cl bound to a vacancy on the Zr site": {"place in the crystal, Å": [-2.001, -2.001, -6.566], "nearest atoms, from there": ["Cl 0 0 1.057", "Al 1.96 0 -1.988", "Al -1.96 0 -1.988", "Al 0 -1.96 -1.988", "Al 0 1.96 -1.988", "Al -1.988 -1.988 0.059", "Al 1.988 -1.988 0.059", "Al -1.988 1.988 0.059", "Al 1.988 1.988 0.059", "Al -2.198 0 2.32", "Al 2.198 0 2.32", "Al 0 -2.198 2.32", "Al 0 2.198 2.32", "Zr -4.021 0 -0.002", "Zr 4.021 0 -0.002", "Zr 0 -4.021 -0.002", "Zr 0 4.021 -0.002", "Zr 0 0 -4.079", "Al 0 0 4.408", "Al 1.997 4 -2.039", "Al 4 1.997 -2.039", "Al 4 -1.997 -2.039", "Al -1.997 4 -2.039", "Al 1.997 -4 -2.039", "Al -4 1.997 -2.039", "Al -1.997 -4 -2.039", "Al -4 -1.997 -2.039"]}, "Cl on the Al site 4c": {"place in the crystal, Å": [-2.001, 0.0, 0.0], "nearest atoms, from there": ["Cl 0 0.505 0", "Zr 1.956 0.008 2.029", "Zr -1.956 0.008 -2.029", "Zr -1.956 0.008 2.029", "Zr 1.956 0.008 -2.029", "Al -2.014 -2.043 0", "Al 2.014 -2.043 0", "Al -2.125 2.092 0", "Al 2.125 2.092 0", "Al 0 -2.065 -2.205", "Al 0 -2.065 2.205", "Al 0 2.09 2.497", "Al 0 2.09 -2.497", "Al -3.971 -0.013 0", "Al 3.971 -0.013 0", "Al 0 3.987 0", "Al 0 -4.027 0", "Al 0 -0.032 4.326", "Al 0 -0.032 -4.326", "Zr 2.002 4.009 2.048", "Zr -2.002 4.009 -2.048", "Zr -2.002 4.009 2.048", "Zr 2.002 4.009 -2.048", "Zr -2 -4.03 -2.048", "Zr 2 -4.03 -2.048", "Zr 2 -4.03 2.048", "Zr -2 -4.03 2.048"]}, "Cl on the Al site 4d": {"place in the crystal, Å": [0.0, -2.001, -4.305], "nearest atoms, from there": ["Cl 0.404 0 0.235", "Al -2.083 -2.053 -0.024", "Al -2.083 2.053 -0.024", "Zr 1.969 0 -2.18", "Zr 0.012 -1.961 2.209", "Zr 0.012 1.961 2.209", "Al -0.029 -2.035 -2.221", "Al -0.029 2.035 -2.221", "Al -2.069 0 2.211", "Zr -2.033 0 -2.271", "Al 2.162 -2.165 -0.003", "Al 2.162 2.165 -0.003", "Al 2.104 0 2.361", "Al -3.984 0 -0.011", "Al -0.006 -3.988 -0.002", "Al -0.006 3.988 -0.002", "Al 4.029 0 0.009", "Al -0.004 0 -4.288", "Al -0.008 0 4.301", "Al -1.997 -3.99 2.144", "Al -1.997 3.99 2.144", "Al 4.008 -1.998 -2.173", "Al 2.001 -4.007 2.173", "Al 2.001 4.007 2.173", "Al 4.008 1.998 -2.173", "Al -4.019 -2.009 -2.161", "Al -4.019 2.009 -2.161"]}, "Cl on the Al site 4e": {"place in the crystal, Å": [-2.001, -2.001, -2.161], "nearest atoms, from there": ["Cl 0 0 -0.128", "Zr -1.945 -1.945 0.128", "Zr 1.945 -1.945 0.128", "Zr -1.945 1.945 0.128", "Zr 1.945 1.945 0.128", "Al -2.056 0 2.256", "Al 0 2.056 2.256", "Al 2.056 0 2.256", "Al 0 -2.056 2.256", "Al -2.073 0 -2.252", "Al 2.073 0 -2.252", "Al 0 -2.073 -2.252", "Al 0 2.073 -2.252", "Al -3.983 0 0.004", "Al 3.983 0 0.004", "Al 0 -3.983 0.004", "Al 0 3.983 0.004", "Al 0 0 4.387", "Zr 0 0 -4.396"]}}, "run_times": ["r²SCAN relaxation of the perfect crystal in our DFT code (8 atoms): 19 s on 8 vCPUs (AMD EPYC).", "r²SCAN relaxations from several starts, without symmetry, in our DFT code, 5 runs (72 to 73 atoms): 256 to 1,449 s each on 16 vCPUs (AMD EPYC 9755, AMD EPYC 9R45, Intel Xeon 6975P-C).", "r²SCAN search for lower electronic states in our DFT code, 5 runs (72 to 73 atoms): 177 to 597 s each on 16 vCPUs (AMD EPYC, AMD EPYC 9755, Intel Xeon).", "PBEsol stresses of the perfect crystal, for its volume, in our DFT code (8 atoms): 44 s on 8 vCPUs (AMD EPYC).", "PBEsol search for lower electronic states in our DFT code, 5 runs (72 to 73 atoms): 74 to 188 s each on 16 vCPUs (AMD EPYC, Intel Xeon).", "RPBE stresses of the perfect crystal, for its volume, in our DFT code (8 atoms): 45 s on 8 vCPUs (AMD EPYC).", "RPBE search for lower electronic states in our DFT code, 5 runs (72 to 73 atoms): 91 to 190 s each on 16 vCPUs (AMD EPYC, AMD EPYC 9755, AMD EPYC 9R45, Intel Xeon 6975P-C).", "r²SCAN relaxation in our DFT code, 5 runs (200 to 201 atoms): 209 to 684 s each on 16 vCPUs (AMD EPYC, Intel Xeon, Intel Xeon 6975P-C).", "r²SCAN residual resistivity in our DFT code, 14 runs (72 to 201 atoms): 77 to 890 s each on 16 vCPUs (AMD EPYC, AMD EPYC 9755, Intel Xeon, Intel Xeon Platinum 8488C).", "PBEsol residual resistivity in our DFT code, 5 runs (200 to 201 atoms): 162 to 929 s each on 16 vCPUs (AMD EPYC, Intel Xeon, Intel Xeon 6975P-C).", "RPBE residual resistivity in our DFT code, 5 runs (200 to 201 atoms): 171 to 1,110 s each on 16 vCPUs (AMD EPYC, Intel Xeon Platinum 8259CL, Intel Xeon Platinum 8375C).", "LAK stresses of the perfect crystal, for its volume, in our DFT code (8 atoms): 39 s on 8 vCPUs (AMD EPYC).", "LAK residual resistivity in our DFT code, in which at least one calculation stopped for want of memory: 201 s on 16 vCPUs (AMD EPYC).", "LAK residual resistivity in our DFT code (201 atoms): 26 s on one H100.", "r²SCAN single point on the perfect supercell in our DFT code, 2 runs (72 to 200 atoms): 9 to 32 s each on 16 vCPUs (AMD EPYC).", "PBEsol single point on the perfect supercell in our DFT code (200 atoms): 19 s on 16 vCPUs (AMD EPYC).", "RPBE single point on the perfect supercell in our DFT code (200 atoms): 23 s on 16 vCPUs (AMD EPYC).", "r²SCAN stresses of the perfect crystal, for its volume, in our DFT code (8 atoms): 35 s on 8 vCPUs (AMD EPYC).", "LAK residual resistivity in our DFT code, 4 runs (200 atoms): 203 to 701 s each on 16 vCPUs (AMD EPYC, AMD EPYC 9R45, Intel Xeon, Intel Xeon 6975P-C)."]}